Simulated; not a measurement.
{"series": "Guests making the same hops into vacancies of amorphous Ru₅₀Zr₅₀, in which only the guest changes", "guest": "Ag", "host": "amorphous Ru₅₀Zr₅₀", "what": "One Ag atom on a site of Ru or Zr, hopping into a vacancy of that site's element beside it. A real glass needn't diffuse by vacancies, which can close up, above all when it's warm.", "method": "Plane-wave PAW DFT in our DFT code, in neutral cells at the host's own lattice, with a Gaussian smearing of 0.1 eV and no vibrational terms. r²SCAN relaxed the atoms to about 0.025 eV/Å, and ran climbing-image elastic bands to 0.06, at the one k-point (¼, ¼, ¼) and without the program's default test that a top has only one unstable direction. Its energies are single points with a search for lower electronic states, on a shifted 2×2×2 mesh, with a smooth cutoff centred on 510 eV, and are extrapolated to no smearing. PBEsol and RPBE have the same structures, scaled to the host's volume in that functional, with no relaxation or search of their own, so a very low barrier can come out negative. They start from r²SCAN's state, or for a foreign guest from V to Ni afresh, with a moment on it.", "search": "The learned potential PET-MAD-S 1.6 tried 24 random vacancies, each with up to three of its nearest like atoms. 14 stayed open at both ends of a hop with a barrier, and each took its easiest such hop. r²SCAN ran 12 of them for the host's own atom, and these are among those that it confirmed. So they aren't a fair sample of all its sites, and probably favour that atom over a guest. A guest starts from that atom's band. The potential also relaxed three bowed paths for it, and r²SCAN ran the lowest that went another way, if that was about as low. Other neighbours' hops, and the vacancy's way back round the guest, weren't tried.", "definitions": "The substitution energy is that of exchanging a host atom for the guest, with both elements as reservoirs. It and the binding count from any lower state to which the host relaxed once its atom was put back (host_settled_by_eV). A vacancy's formation energy is against its own element too. The binding is positive where the guest makes the vacancy cheaper to form. The barrier is the path's top over its start. The activation over the host's own atom is the guest's barrier, less that atom's on the same hop and less the binding. An element's reference is its crystal, relaxed in each functional: face-centred cubic Ag; hexagonal close-packed Ru; hexagonal close-packed Zr. A rate is (kT/h) exp(−barrier/kT), with that prefactor assumed, for a guest that is already at the start. It ignores the hop back, and so is no rate of diffusion. Neighbours lie within 0.45 Å of the sum of the two covalent radii. Charges and volumes are Bader's, and are null where the program warned of unstable basins at or beside the guest, and for Be, whose charges proved erratic. Moments are Hirshfeld's, and in a host that is otherwise no magnet a small one on the cell alone may be an artefact. atoms_near lists those within 3.6 Å of the guest, by their x, y and z from it in Å. band is at the one k-point, and gives each image's distance of the guest from its start in Å, and its energy in eV. Of the other bands, an unfinished one was usually stopped as too high, so its top is no saddle, and one to no well ends under 0.05 eV below its top. band's_warnings are the program's own codes. estimated_change_at_a_relaxed_volume_eV comes from the pressures and the bulk modulus, and isn't included in any value.", "lab_check": "This missed its check. In 14 cases in glasses of metals alone, changes between guests in the main method's mean activation over the host's own atom were set against those in measured activation energies of diffusion (Hahn et al., 1987; Dörner and Mehrer, 1991; Sharma et al., 1994; Faupel et al., 2003). They were off by a mean of 0.28 eV, or 99% of their measured size, and 3 of the 6 over 0.3 eV had the right sign. No barrier, binding, substitution energy or vacancy's energy was checked by itself.", "known_errors": "Sites differ, and one guest's barriers in one host scatter by a median 60% of their mean. A missed path leaves a barrier too high. Twice as many bowed paths from another seed moved 48 barriers by a mean of 0.000 eV (0.0% of their mean size). Going from the one k-point to the mesh moved 1309 barriers of voids and vacancies by a mean of 0.05 eV (5% of their mean size), and a 3×3×3 mesh then moved 16 voids' barriers by a mean of 0.02 eV (1% of their mean size). VASP's r²SCAN, on the same structures, differed from 23 barriers by a mean of 0.005 eV (0.5% of their mean size). The test of a top's order left 13 voids' barriers unchanged, 12 of them in metallic glasses. Three more, in trial cells of nitrides, gave no comparison, as the repeat found a lower start. No larger cell was tried.", "the_host": {"cells": "3 periodic cells with no surface, chosen from four or five for a low energy and no strong Bragg peak, though so small a cell can be partly ordered or demixed. Learned potentials quenched them from the melt (NEP89, under 1 GPa, at about 7 and 30 K/ps; PET-MAD-S 1.6 at about 50 K/ps). The learned PET-MAD-S 1.6 annealed each briefly and kept whichever of 570 or more local disturbances, swaps of unlike atoms among them, lowered it, and r²SCAN relaxed it to about zero stress. Such a glass can still settle further, and a deposited film can be more porous, less pure or crystalline.", "atoms_in_a_cell": {"Ru": 50, "Zr": 50}, "in_r²SCAN_without_spin": {"density_g_cm3": 8.82, "one_cell's_rough_bulk_modulus_GPa": 170, "states_at_the_Fermi_level_per_eV_and_atom": 0.71}}, "over_the_hops": {"on_Ru_sites": {"substitution_energy_eV": {"count": 3, "mean": {"r²SCAN": 0.69, "PBEsol": 0.5, "RPBE": 0.67}, "r²SCAN's_range": [0.31, 1.09], "r²SCAN's_standard_error": 0.22, "methods'_agreement_beyond_0.05_eV": {"on_each_member's_sign": {"agree": 3, "disagree": 0}, "on_each_pair's_order": {"agree": 3, "disagree": 0}}}, "binding_to_the_vacancy_eV": {"count": 3, "mean": {"r²SCAN": 0.0, "PBEsol": -0.01, "RPBE": 0.03}, "r²SCAN's_range": [-0.11, 0.11], "r²SCAN's_standard_error": 0.06, "methods'_agreement_beyond_0.05_eV": {"on_each_member's_sign": {"agree": 2, "disagree": 0, "too_close_to_tell": 1}, "on_each_pair's_order": {"agree": 3, "disagree": 0}}}, "barrier_eV": {"count": 3, "mean": {"r²SCAN": 0.71, "PBEsol": 0.75, "RPBE": 0.64}, "r²SCAN's_range": [0.52, 0.99], "r²SCAN's_standard_error": 0.14, "methods'_agreement_beyond_0.05_eV": {"on_each_member's_sign": {"agree": 3, "disagree": 0}, "on_each_pair's_order": {"agree": 3, "disagree": 0}}}, "activation_over_the_host's_own_atom_eV": {"count": 3, "mean": {"r²SCAN": -0.29, "PBEsol": -0.27, "RPBE": -0.34}, "r²SCAN's_range": [-0.5, 0.0], "r²SCAN's_standard_error": 0.15, "methods'_agreement_beyond_0.05_eV": {"on_each_member's_sign": {"agree": 2, "disagree": 0, "too_close_to_tell": 1}, "on_each_pair's_order": {"agree": 3, "disagree": 0}}}}, "on_Zr_sites": {"substitution_energy_eV": {"count": 1, "mean": {"r²SCAN": 1.87, "PBEsol": 1.74, "RPBE": 1.72}, "methods'_agreement_beyond_0.05_eV": {"on_each_member's_sign": {"agree": 1, "disagree": 0}}}, "binding_to_the_vacancy_eV": {"count": 1, "mean": {"r²SCAN": -0.02, "PBEsol": -0.03, "RPBE": -0.02}, "methods'_agreement_beyond_0.05_eV": {"on_each_member's_sign": {"agree": 0, "disagree": 0, "too_close_to_tell": 1}}}, "barrier_eV": {"count": 1, "mean": {"r²SCAN": 0.32, "PBEsol": 0.34, "RPBE": 0.29}, "methods'_agreement_beyond_0.05_eV": {"on_each_member's_sign": {"agree": 1, "disagree": 0}}}, "activation_over_the_host's_own_atom_eV": {"count": 1, "mean": {"r²SCAN": -0.01, "PBEsol": 0.05, "RPBE": -0.02}, "methods'_agreement_beyond_0.05_eV": {"on_each_member's_sign": {"agree": 0, "disagree": 0, "too_close_to_tell": 1}}}}}, "hops": [{"hop": 1, "cell": 1, "between_sites_of": "Ru", "barrier_eV": {"r²SCAN": 0.52, "PBEsol": 0.53, "RPBE": 0.48}, "end_over_start_eV": {"r²SCAN": 0.24, "PBEsol": 0.21, "RPBE": 0.22}, "substitution_energy_eV": {"r²SCAN": 0.31, "PBEsol": 0.14, "RPBE": 0.31}, "binding_to_the_vacancy_eV": {"r²SCAN": -0.01, "PBEsol": 0.0, "RPBE": 0.05}, "activation_over_the_host's_own_atom_eV": {"r²SCAN": 0.0, "PBEsol": -0.03, "RPBE": -0.07}, "barrier_of_the_host's_own_atom_eV": {"r²SCAN": 0.53, "PBEsol": 0.56, "RPBE": 0.5}, "vacancy's_formation_energy_with_no_guest_eV": {"r²SCAN": 1.42, "PBEsol": 1.46, "RPBE": 1.37}, "log10_of_the_hop's_rate_per_s": {"100 °C": {"r²SCAN": 5.9, "PBEsol": 5.7, "RPBE": 6.5, "spread": 0.8}, "400 °C": {"r²SCAN": 9.3, "PBEsol": 9.2, "RPBE": 9.6, "spread": 0.4}}, "in_r²SCAN": {"with_no_vacancy": {"distance_from_the_site_Å": 0.3, "neighbours": {"Ru": {"count": 4, "shortest_Å": 2.76, "mean_Å": 2.8}, "Zr": {"count": 7, "shortest_Å": 2.89, "mean_Å": 3.07}}, "charge_e": -0.79, "volume_Å³": 20.5, "moment_μB": 0.0}, "at_the_start": {"neighbours": {"Ru": {"count": 3, "shortest_Å": 2.81, "mean_Å": 2.85}, "Zr": {"count": 6, "shortest_Å": 2.89, "mean_Å": 2.97}}, "charge_e": -0.94, "volume_Å³": 23.3, "moment_μB": 0.0, "atoms_near": "Ru 1.80 -1.37 1.66; Ru -2.15 1.82 -0.55; Ru -2.81 -0.62 0.10; Zr 0.59 2.71 -0.79; Zr -1.08 -2.00 1.81; Zr -1.48 -0.05 -2.57; Zr 1.08 1.57 2.31; Zr 2.26 -1.73 -0.98; Zr -0.86 -2.67 -1.25"}, "at_the_top": {"neighbours": {"Ru": {"count": 2, "shortest_Å": 2.75, "mean_Å": 2.99}, "Zr": {"count": 8, "shortest_Å": 2.8, "mean_Å": 3.15}}, "volume_Å³": 24.3, "moment_μB": 0.0, "atoms_near": "Ru 0.59 -1.79 2.00; Zr -0.93 2.62 -0.33; Zr 1.27 -2.40 -0.70; Zr -0.33 1.16 2.69; Zr 0.24 0.03 -2.95; Ru 1.28 2.49 -1.61; Zr -2.69 -0.36 -1.90; Zr 2.63 0.13 2.09; Zr 3.13 0.22 -1.27; Ru 1.01 3.03 1.34"}, "moving_most_across_the_top": "the guest", "at_the_end": {"neighbours": {"Ru": {"count": 4, "shortest_Å": 2.79, "mean_Å": 2.96}, "Zr": {"count": 7, "shortest_Å": 2.85, "mean_Å": 3.0}}, "charge_e": -1.01, "volume_Å³": 22.8, "moment_μB": 0.0}, "jump_Å": 2.27, "neighbours_left_behind": 4, "other_atoms_that_moved_over_1_Å": [], "band": [[0.0, 0.0], [0.1, 0.04], [0.2, 0.07], [0.6, 0.21], [0.9, 0.43], [1.3, 0.58], [1.9, 0.45], [2.1, 0.38], [2.2, 0.32], [2.3, 0.3]], "moved_with_spin": false, "rise_in_the_cell's_pressure_from_start_to_top_GPa": -0.02, "estimated_change_at_a_relaxed_volume_eV": {"barrier": 0.0}}}, {"hop": 2, "cell": 1, "between_sites_of": "Ru", "barrier_eV": {"r²SCAN": 0.63, "PBEsol": 0.67, "RPBE": 0.56}, "end_over_start_eV": {"r²SCAN": 0.44, "PBEsol": 0.42, "RPBE": 0.41}, "substitution_energy_eV": {"r²SCAN": 0.68, "PBEsol": 0.5, "RPBE": 0.66}, "binding_to_the_vacancy_eV": {"r²SCAN": 0.11, "PBEsol": 0.08, "RPBE": 0.12}, "activation_over_the_host's_own_atom_eV": {"r²SCAN": -0.5, "PBEsol": -0.42, "RPBE": -0.51}, "barrier_of_the_host's_own_atom_eV": {"r²SCAN": 1.02, "PBEsol": 1.01}, "vacancy's_formation_energy_with_no_guest_eV": {"r²SCAN": 0.53, "PBEsol": 0.53, "RPBE": 0.5}, "log10_of_the_hop's_rate_per_s": {"100 °C": {"r²SCAN": 4.3, "PBEsol": 3.9, "RPBE": 5.3, "spread": 1.4}, "400 °C": {"r²SCAN": 8.4, "PBEsol": 8.1, "RPBE": 8.9, "spread": 0.8}}, "in_r²SCAN": {"with_no_vacancy": {"distance_from_the_site_Å": 0.2, "neighbours": {"Ru": {"count": 3, "shortest_Å": 2.79, "mean_Å": 2.89}, "Zr": {"count": 7, "shortest_Å": 2.77, "mean_Å": 2.89}}, "charge_e": -1.03, "volume_Å³": 21.0, "moment_μB": 0.0}, "at_the_start": {"neighbours": {"Ru": {"count": 2, "shortest_Å": 2.92, "mean_Å": 2.99}, "Zr": {"count": 7, "shortest_Å": 2.8, "mean_Å": 2.92}}, "charge_e": -1.17, "volume_Å³": 24.6, "moment_μB": 0.0, "atoms_near": "Zr 2.15 1.79 -0.05; Zr -0.39 -2.74 0.59; Zr 1.29 -0.88 -2.45; Ru 0.77 1.86 2.11; Zr -1.41 0.13 2.56; Zr -2.54 -0.63 -1.32; Zr -1.55 2.49 -0.08; Ru 2.29 -2.02 -0.27; Zr 2.02 -0.91 2.13; Ru -2.93 -1.69 1.22"}, "at_the_top": {"neighbours": {"Zr": {"count": 8, "shortest_Å": 2.71, "mean_Å": 3.11}}, "charge_e": -1.08, "volume_Å³": 25.8, "moment_μB": 0.0, "atoms_near": "Zr -1.62 1.92 1.01; Zr 2.45 0.90 0.98; Zr 1.53 -1.84 -1.51; Zr -2.47 -1.46 -0.39; Zr -1.12 0.34 -3.00; Zr 2.01 1.40 -2.18; Ru 0.98 0.99 3.08; Ru 1.04 3.23 0.64; Ru -3.16 1.04 -0.98; Zr -1.18 -0.64 3.30; Zr -0.12 -3.33 1.34"}, "moving_most_across_the_top": "the guest", "at_the_end": {"neighbours": {"Ru": {"count": 2, "shortest_Å": 3.0, "mean_Å": 3.11}, "Zr": {"count": 7, "shortest_Å": 2.69, "mean_Å": 2.9}}, "charge_e": -1.18, "volume_Å³": 24.7, "moment_μB": 0.0}, "jump_Å": 2.21, "neighbours_left_behind": 5, "other_atoms_that_moved_over_1_Å": [], "band": [[0.0, 0.0], [0.3, 0.11], [0.7, 0.42], [1.3, 0.6], [1.8, 0.48], [2.1, 0.39], [2.2, 0.37]], "moved_with_spin": false, "rise_in_the_cell's_pressure_from_start_to_top_GPa": 0.07, "estimated_change_at_a_relaxed_volume_eV": {"barrier": 0.0}}}, {"hop": 3, "cell": 2, "between_sites_of": "Zr", "doubts": ["Some of these results are doubtful; see the notes after them."], "barrier_eV": {"r²SCAN": 0.32, "PBEsol": 0.34, "RPBE": 0.29}, "end_over_start_eV": {"r²SCAN": 0.26, "PBEsol": 0.29, "RPBE": 0.26}, "substitution_energy_eV": {"r²SCAN": 1.87, "PBEsol": 1.74, "RPBE": 1.72}, "binding_to_the_vacancy_eV": {"r²SCAN": -0.02, "PBEsol": -0.03, "RPBE": -0.02}, "activation_over_the_host's_own_atom_eV": {"r²SCAN": -0.01, "PBEsol": 0.05, "RPBE": -0.02}, "barrier_of_the_host's_own_atom_eV": {"r²SCAN": 0.35, "PBEsol": 0.32, "RPBE": 0.33}, "vacancy's_formation_energy_with_no_guest_eV": {"r²SCAN": 3.12, "PBEsol": 3.28, "RPBE": 2.94}, "log10_of_the_hop's_rate_per_s": {"100 °C": {"r²SCAN": 8.6, "PBEsol": 8.4, "RPBE": 9.0, "spread": 0.6}, "400 °C": {"r²SCAN": 10.8, "PBEsol": 10.6, "RPBE": 11.0, "spread": 0.4}}, "in_r²SCAN": {"with_no_vacancy": {"distance_from_the_site_Å": 0.2, "neighbours": {"Ru": {"count": 7, "shortest_Å": 2.78, "mean_Å": 2.95}, "Zr": {"count": 6, "shortest_Å": 2.92, "mean_Å": 3.16}}, "charge_e": -0.43, "volume_Å³": 19.0, "moment_μB": 0.0}, "at_the_start": {"neighbours": {"Ru": {"count": 7, "shortest_Å": 2.78, "mean_Å": 2.94}, "Zr": {"count": 5, "shortest_Å": 3.01, "mean_Å": 3.14}}, "charge_e": -0.37, "volume_Å³": 19.7, "moment_μB": 0.0, "atoms_near": "Ru -2.76 -0.25 -0.24; Ru 0.69 -1.96 -1.91; Ru 1.89 -0.02 2.18; Ru -1.59 2.40 0.25; Ru 2.74 0.96 -0.17; Zr 0.63 2.40 1.71; Ru 1.60 0.94 -2.47; Zr 2.29 -2.02 0.52; Zr -1.81 0.99 -2.35; Ru 0.19 -2.15 2.31; Zr -1.35 -2.87 0.19; Zr 0.45 2.94 -1.42"}, "at_the_top": {"neighbours": {"Ru": {"count": 8, "shortest_Å": 2.66, "mean_Å": 2.96}, "Zr": {"count": 4, "shortest_Å": 2.93, "mean_Å": 3.19}}, "charge_e": -0.33, "volume_Å³": 19.7, "moment_μB": 0.0, "atoms_near": "Ru -1.67 -0.42 -2.03; Ru 1.53 -2.12 0.85; Ru 1.20 0.12 2.50; Ru -0.30 2.55 -1.35; Zr -0.77 1.94 2.07; Ru -2.61 1.39 0.20; Ru -1.70 -0.66 2.48; Zr 1.87 2.48 0.08; Zr 0.06 -2.80 -1.35; Ru 3.11 0.11 0.72; Ru -1.58 -2.82 0.82"}, "moving_most_across_the_top": "Zr, 5.7 Å from the guest", "at_the_end": {"neighbours": {"Ru": {"count": 8, "shortest_Å": 2.66, "mean_Å": 2.94}, "Zr": {"count": 4, "shortest_Å": 2.94, "mean_Å": 3.16}}, "charge_e": -0.33, "volume_Å³": 19.6, "moment_μB": 0.0}, "jump_Å": 2.06, "neighbours_left_behind": 6, "other_atoms_that_moved_over_1_Å": [], "band": [[0.0, 0.0], [0.1, 0.03], [0.2, -0.04], [1.1, 0.18], [1.8, 0.31], [2.0, 0.33], [2.1, 0.32]], "band's_warnings": ["neb_end_point"], "moved_with_spin": false, "rise_in_the_cell's_pressure_from_start_to_top_GPa": 0.25, "estimated_change_at_a_relaxed_volume_eV": {"barrier": 0.02}}, "notes_on_the_results": {"doubts": ["The end lies under 0.05 eV below the top, on the band or in the single points, so the guest may fall straight back."]}}, {"hop": 4, "cell": 3, "between_sites_of": "Ru", "barrier_eV": {"r²SCAN": 0.99, "PBEsol": 1.04, "RPBE": 0.87}, "end_over_start_eV": {"r²SCAN": 0.73, "PBEsol": 0.83, "RPBE": 0.65}, "substitution_energy_eV": {"r²SCAN": 1.09, "PBEsol": 0.86, "RPBE": 1.03}, "binding_to_the_vacancy_eV": {"r²SCAN": -0.11, "PBEsol": -0.1, "RPBE": -0.08}, "activation_over_the_host's_own_atom_eV": {"r²SCAN": -0.36, "PBEsol": -0.35, "RPBE": -0.43}, "barrier_of_the_host's_own_atom_eV": {"r²SCAN": 1.46, "PBEsol": 1.49, "RPBE": 1.38}, "vacancy's_formation_energy_with_no_guest_eV": {"PBEsol": 0.85, "RPBE": 0.92}, "log10_of_the_hop's_rate_per_s": {"100 °C": {"r²SCAN": -0.5, "PBEsol": -1.1, "RPBE": 1.1, "spread": 2.2}, "400 °C": {"r²SCAN": 5.7, "PBEsol": 5.4, "RPBE": 6.6, "spread": 1.2}}, "in_r²SCAN": {"with_no_vacancy": {"distance_from_the_site_Å": 0.1, "neighbours": {"Ru": {"count": 3, "shortest_Å": 2.82, "mean_Å": 2.84}, "Zr": {"count": 8, "shortest_Å": 2.77, "mean_Å": 2.94}}, "charge_e": -1.22, "volume_Å³": 21.5, "moment_μB": 0.0}, "at_the_start": {"neighbours": {"Ru": {"count": 2, "shortest_Å": 2.78, "mean_Å": 2.82}, "Zr": {"count": 8, "shortest_Å": 2.78, "mean_Å": 2.93}}, "charge_e": -1.48, "volume_Å³": 24.1, "moment_μB": 0.0, "atoms_near": "Zr -2.39 -0.88 1.12; Ru 0.35 2.67 0.71; Zr 2.09 0.87 1.64; Zr -1.98 0.18 -2.02; Zr 0.67 -1.99 1.92; Ru -2.15 1.83 0.45; Zr 0.63 2.15 -1.82; Zr 2.48 -0.70 -1.45; Zr -0.61 -2.68 -1.36; Zr -0.71 0.84 3.10"}, "at_the_top": {"neighbours": {"Ru": {"count": 1, "shortest_Å": 3.35, "mean_Å": 3.35}, "Zr": {"count": 7, "shortest_Å": 2.67, "mean_Å": 3.03}}, "charge_e": -1.2, "volume_Å³": 26.3, "moment_μB": 0.0, "atoms_near": "Zr -1.50 -2.21 0.09; Zr 2.68 0.15 -0.04; Zr -0.06 2.86 -0.38; Zr -2.77 0.91 -0.45; Zr 1.05 1.45 2.57; Zr -1.31 -0.81 -2.92; Ru 0.89 0.75 -3.14"}, "moving_most_across_the_top": "the guest", "at_the_end": {"neighbours": {"Ru": {"count": 1, "shortest_Å": 2.63, "mean_Å": 2.63}, "Zr": {"count": 7, "shortest_Å": 2.78, "mean_Å": 2.97}}, "charge_e": -1.29, "volume_Å³": 26.3, "moment_μB": 0.0}, "jump_Å": 2.66, "neighbours_left_behind": 6, "other_atoms_that_moved_over_1_Å": [], "band": [[0.0, 0.0], [0.0, 0.09], [0.1, 0.22], [0.3, 0.41], [0.6, 0.59], [1.2, 0.83], [1.7], [2.3, 0.83], [2.4, 0.79], [2.6, 0.76], [2.7, 0.7]], "moved_with_spin": false, "rise_in_the_cell's_pressure_from_start_to_top_GPa": 0.17, "estimated_change_at_a_relaxed_volume_eV": {"barrier": 0.01}}}], "run_times": ["r²SCAN relaxations and elastic bands in our DFT code, for a hop into a vacancy, 5 runs (99 atoms): 28 to 54 s each on one H100.", "searches for lower electronic states, and single points in r²SCAN, PBEsol and RPBE, in our DFT code, 6 runs (99 to 100 atoms): 42 to 120 s each on one H200.", "a search for paths on the learned potential PET-MAD-S 1.6, 4 runs (99 atoms): 449 to 602 s each on 4 vCPUs (AMD EPYC).", "searches for lower electronic states, and single points in r²SCAN, PBEsol and RPBE, in our DFT code, 9 runs (99 to 100 atoms): 39 to 139 s each on one H100.", "r²SCAN relaxations in our DFT code, of a guest on the host's site, 4 runs (100 atoms): 201 to 1,283 s each on 8 vCPUs (AMD EPYC, Intel Xeon).", "r²SCAN relaxations and elastic bands in our DFT code, for a hop into a vacancy, 3 runs (99 atoms): 30 to 33 s each on one H200.", "r²SCAN relaxation of an element's crystal in our DFT code, 3 runs (1 to 2 atoms): 8 to 12 s each on 8 vCPUs (AMD EPYC).", "PBEsol relaxation of an element's crystal in our DFT code, 3 runs (1 to 2 atoms): 6 to 9 s each on 8 vCPUs (AMD EPYC).", "RPBE relaxation of an element's crystal in our DFT code, 3 runs (1 to 2 atoms): 7 to 9 s each on 8 vCPUs (AMD EPYC)."]}